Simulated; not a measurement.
{"formula": "Nb3Al2C", "space_group": "P4_132", "property": "surface energy and work function", "of": {"face": "(1 1 0)", "termination": "2 Nb, with 2 Al at 0.14 Å beneath it as cut"}, "method": {"name": "r²SCAN on a slab", "program": "dft", "known_error": "In our r²SCAN tests, work functions were 0.2 eV too low on average and up to 0.7 (37 faces of 16 crystals), and five elements' mean surface energies within 21% of measurement; compounds' are untested."}, "notes": ["The surface stress is rough: in our test on one face of a metal, it went from 0.8 to 1.9 N/m with the mesh and the thickness.", "The cut breaks 33.7 Nb–Al (2.92 to 3.03 Å), 11.2 Nb–Nb (3.00 Å), 5.6 Al–Al (2.62 Å) and 5.6 Nb–C (2.22 Å) bonds per nm², for the two new faces together.", "The slab is bare and stoichiometric. A learned potential (PET-OMat) chose its cut and starting positions, from which r²SCAN relaxed it. A reconstruction may have been missed, and no other thickness was tried."], "values": {"surface_energy_J_per_m2": 2.38, "work_function_eV": 4.06, "tensile_surface_stress_averaged_over_directions_N_per_m": 1.2, "outer_atoms_move_out_from_slab_middle_A": {"Nb": -0.2}}, "structure": {"cell": {"a": 7.095}, "sites": [["Nb", "12d", 0.125, 0.2055, 0.4555], ["Al", "8c", 0.0707, 0.0707, 0.0707], ["C", "4a", 0.375, 0.375, 0.375]], "relaxed_in": "r²SCAN", "starting_structure": "a calculated one from the Materials Project", "slab": {"atoms": 72, "thickness_A": 15.1, "surface_cell": {"a": 7.1, "b": 10.03, "gamma": 90.0}}}, "ground_state": {"method": "r²SCAN", "program": "dft", "energy_above_hull_meV_per_atom": 0, "magnetic_order": "none"}, "run_times": {"this_property": ["The learned potential PET-OMat, first guess at the structure, which DFT may not use (24 atoms): 9 s on 4 vCPUs (AMD EPYC).", "The learned potential PET-OMat, screening and relaxations of candidate slabs, 4 runs: from 45 s (at most 112 atoms, 1 face) to 2.1 min (at most 200 atoms, 3 faces) on 16 vCPUs, summing to 6.1 min.", "r²SCAN relaxation in a fixed cell, 5 runs (cell with vacuum): from 4.9 min (72 atoms, 16 k-points, 6 steps) to 50 min (96 atoms, 16 k-points, 7 steps) on 16 vCPUs (AMD EPYC), summing to 89 min.", "r²SCAN single point, 9 runs: from 58 s (24 atoms, 576 k-points) to 15 min (96 atoms, 36 k-points, cell with vacuum) on 16 vCPUs, summing to 31 min.", "Together these used 34 vCPU-hours.", "These runs were for 5 cuts of its faces together."]}}